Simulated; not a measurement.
{"formula": "Ag2HfAs2O6", "space_group": "C2/m", "property": "Seebeck coefficient against doping and temperature", "of": {"carriers": "holes"}, "method": {"name": "Boltzmann equation at a constant relaxation time, on r²SCAN's bands with spin–orbit coupling", "program": "The DFT code and BoltzTraP2 26.3.1", "known_error": "In our only tests with gaps over 1 eV in r²SCAN, on three oxides and TiCoSb, whose gaps reach 2.2 eV, it fell short of all 14 measured coefficients, typically by a third."}, "notes": ["BoltzTraP2 interpolated the bands from 225 k-points that symmetry leaves distinct, and misses further points near the edges by about 1 meV.", "Each mass is that of one parabolic band with as many holes and the same conductivity or Seebeck coefficient.", "The values without an axis are for grains of all orientations side by side. In so low a symmetry the axes are the conductivity's principal ones, which are found anew at each doping and temperature.", "While one sign of carrier conducts, the coefficient depends on how the relaxation time changes with energy, and not on its length. The second set of values has scattering in proportion to the density of states, which in doped crystals missed measurements by more, nearly always falling short, and sometimes had the wrong sign.", "The highest power factor is sought among the dopings of 10¹⁷ to 10²¹ per cm³ that give the coefficient the carriers' own sign, and leave the Fermi level within 0.5 eV of the gap.", "Doping only moves the Fermi level in the static crystal's bands, which is crude at 10²¹ per cm³. Phonon drag and polarons are left out, and whether the crystal can be so doped or so heated isn't calculated.", "The remaining notes are on the crystal's structure and ground state.", "r²SCAN puts Cu's and Ag's filled d levels too high, so such a compound's gap is typically 0.8 to 1.5 eV too narrow, and can close."], "values": {"net_doping_per_cm3": [1e+18, 1e+19, 1e+20, 1e+21], "seebeck_coefficient_microvolt_per_K": {"300 K": [505, 310, 134, 43], "600 K": [604, 407, 218, 83], "900 K": [666, 469, 276, 114]}, "seebeck_coefficient_with_scattering_by_density_of_states_microvolt_per_K": {"300 K": [449, 255, 88, -14], "600 K": [538, 340, 152, 9], "900 K": [592, 394, 201, 39]}, "seebeck_coefficient_by_axis_microvolt_per_K": {"best conducting": {"300 K": [506, 311, 135, 42], "600 K": [605, 408, 219, 82], "900 K": [667, 469, 276, 115]}, "second": {"300 K": [503, 308, 132, 47], "600 K": [602, 405, 217, 88], "900 K": [667, 469, 277, 118]}, "third": {"300 K": [506, 310, 135, 39], "600 K": [604, 407, 218, 74], "900 K": [664, 466, 273, 105]}}, "conductivity_over_relaxation_time_1e18_per_ohm_m_s": {"300 K": [0.027, 0.26, 2.5, 17], "600 K": [0.023, 0.23, 2.2, 16], "900 K": [0.019, 0.19, 1.9, 14]}, "conductivity_over_relaxation_time_by_axis_1e18_per_ohm_m_s": {"best conducting": {"300 K": [0.041, 0.41, 3.9, 28], "600 K": [0.036, 0.36, 3.5, 25], "900 K": [0.03, 0.3, 2.9, 22]}, "second": {"300 K": [0.025, 0.25, 2.3, 15], "600 K": [0.021, 0.21, 2.0, 14], "900 K": [0.018, 0.18, 1.7, 13]}, "third": {"300 K": [0.014, 0.13, 1.3, 8.9], "600 K": [0.012, 0.12, 1.1, 7.9], "900 K": [0.0098, 0.098, 0.94, 6.9]}}, "fermi_level_below_the_valence_band_top_eV": {"300 K": [-0.09, -0.02, 0.06, 0.25], "600 K": [-0.23, -0.11, 0.02, 0.23], "900 K": [-0.41, -0.23, -0.04, 0.2]}, "conductivity_mass_in_electron_masses": {"300 K": [1.1, 1.1, 1.1, 1.6], "600 K": [1.2, 1.2, 1.3, 1.8], "900 K": [1.5, 1.5, 1.5, 2.0]}, "seebeck_mass_in_electron_masses": {"300 K": [1.1, 1.1, 1.1, 1.4], "600 K": [1.2, 1.2, 1.2, 1.4], "900 K": [1.3, 1.3, 1.3, 1.4]}, "highest_power_factor_over_relaxation_time_1e10_W_per_m_K2_s": {"300 K": 4.5, "600 K": 12, "900 K": 20}, "doping_at_that_power_factor_per_cm3": {"300 K": 1e+20, "600 K": 3e+20, "900 K": 5e+20}, "seebeck_coefficient_at_that_power_factor_microvolt_per_K": {"300 K": 137, "600 K": 135, "900 K": 154}, "gap_of_these_bands_eV": 2.27}, "structure": {"cell": {"a": 8.854, "b": 5.564, "c": 7.805, "beta": 104.88}, "sites": [["Ag", "4i", 0.145, 0, 0.4461], ["Hf", "2a", 0, 0, 0], ["As", "4i", 0.2889, 0, 0.758], ["O", "4i", 0.206, 0, 0.9308], ["O", "8j", 0.0846, 0.2543, 0.2004]], "relaxed_in": "r²SCAN", "starting_structure": "a calculated one from the Alexandria database"}, "ground_state": {"method": "r²SCAN", "program": "dft", "energy_above_hull_meV_per_atom": 84, "magnetic_order": "none"}, "notes_on_the_results": {"notes": ["The bands have a gap of 2.27 eV, against a gap of 2.28 eV without spin–orbit coupling.", "Within 0.3 eV of their top, the valence bands have maxima at Γ (one valley)."]}, "run_times": {"this_property": ["r²SCAN+SOC single point with band energies, 3 runs (11 atoms, 48 k-points): from 21 s (bands at 53 k-points) to 52 s (bands at 152 k-points) on 16 vCPUs (Intel Xeon), summing to 96 s.", "BoltzTraP2, band interpolation and Boltzmann transport (11 atoms, 6 bands, 225 irreducible k-points): 4 s on 4 vCPUs (AMD EPYC).", "BoltzTraP2, band interpolation and search for valleys (11 atoms, 6 bands, 225 irreducible k-points): 2 s on 4 vCPUs (AMD EPYC).", "Together these used 26 vCPU-minutes."]}}